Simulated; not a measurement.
{"formula": "CaAl2Si2O8", "space_group": "P-1", "property": "Bader charges", "method": {"name": "r²SCAN, with Bader's analysis of the density", "program": "our DFT code", "known_error": "In our tests on over 100 crystals, our DFT code's and VASP's mean charges of an element differed by 0.01 e in the median, and by about 0.3 e at most, in perchlorates, where our DFT code's match a calculation with all the electrons."}, "notes": ["A Bader charge is not an oxidation state: in a salt it's usually smaller, and in an alloy it also counts how the atoms share the space.", "Our own script averages the atoms' charges, and gives any maximum of the density on a bond between two like atoms of a non-metal or metalloid to those atoms.", "The remaining notes are on the crystal's structure and ground state.", "The gap in r²SCAN is typically 20 to 30% too narrow, by our tests."], "values": {"mean_charges_e": {"Ca": 1.67, "Al": 2.58, "Si": 3.33, "O": -1.69}, "mean_basin_volumes_Å3": {"Ca": 12.8, "Al": 3.5, "Si": 2.8, "O": 17.7}}, "structure": {"cell": {"a": 8.149, "b": 8.765, "c": 9.474, "alpha": 89.68, "beta": 82.3, "gamma": 84.89}, "sites": [["Ca", "2i", 0.1892, 0.0816, 0.0767], ["Ca", "2i", 0.2677, 0.4224, 0.5], ["Al", "2i", 0.0238, 0.7778, 0.555], ["Al", "2i", 0.1114, 0.7278, 0.0475], ["Al", "2i", 0.3802, 0.4324, 0.8101], ["Al", "2i", 0.4997, 0.0598, 0.3112], ["Si", "2i", 0.0016, 0.4458, 0.2061], ["Si", "2i", 0.1064, 0.07, 0.706], ["Si", "2i", 0.4044, 0.7607, 0.4459], ["Si", "2i", 0.4762, 0.7462, 0.9544], ["O", "2i", 0.0066, 0.0651, 0.331], ["O", "2i", 0.0088, 0.7002, 0.8982], ["O", "2i", 0.026, 0.12, 0.8703], ["O", "2i", 0.0664, 0.3778, 0.3531], ["O", "2i", 0.089, 0.2071, 0.5901], ["O", "2i", 0.1337, 0.5592, 0.1377], ["O", "2i", 0.1828, 0.4658, 0.7539], ["O", "2i", 0.2282, 0.6983, 0.5108], ["O", "2i", 0.2924, 0.8255, 0.0217], ["O", "2i", 0.295, 0.0102, 0.7122], ["O", "2i", 0.3725, 0.9148, 0.3596], ["O", "2i", 0.3955, 0.2802, 0.9289], ["O", "2i", 0.4329, 0.1314, 0.1536], ["O", "2i", 0.4455, 0.5958, 0.8723], ["O", "2i", 0.4748, 0.2154, 0.4325], ["O", "2i", 0.4974, 0.3887, 0.6414]], "relaxed_in": "r²SCAN", "starting_structure": "a calculated one from the Materials Project"}, "ground_state": {"method": "r²SCAN", "program": "our DFT code", "energy_above_hull_meV_per_atom": 4, "magnetic_order": "none"}, "run_times": {"this_property": ["Our DFT code, r²SCAN single point with Bader charges (52 atoms, 60 k-points): 38 s on 16 vCPUs (AMD EPYC)."]}}